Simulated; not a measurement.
{"formula": "Ge3O4", "space_group": "Pbam", "property": "relaxed structure and formation energy", "method": {"name": "r²SCAN", "program": "dft", "known_error": "On oxides and halides in our tests, it missed measured formation enthalpies by 0.07 eV per atom and volumes by 1% on average. Its competing phases and elements may have used any of our builds. Put on one zero, their energies agreed within 0.13 meV per atom in nine of ten, but about one magnetic run in fifty ended in another state."}, "notes": ["The hull is built from a list of measured and predicted phases of these elements, in the same method. Most of those were relaxed by a learned potential and then loosely by DFT, which in a few left the potential's cell as it was.", "A label such as Ge1 counts that element's sites, in the structure's order.", "The formation energy is relative to diamond Ge and O₂ molecules.", "The gap in r²SCAN is typically 20 to 30% too narrow, by our tests."], "caution": "Some of these results are doubtful; see the notes after them.", "values": {"formation_energy_eV_per_atom": -1.385, "energy_above_hull_meV_per_atom": 173, "cohesive_energy_eV_per_atom": 4.67, "band_gap_eV": 1.88, "gap_is_direct": false, "least_direct_gap_eV": 1.91, "density_g_per_cm3": 5.17, "volume_Å3_per_atom": 12.93, "magnetic_order": "none", "dimensions_of_bonding": 3, "is_polar": false, "nearest_neighbours_Å": {"Ge–O": 1.91}, "neighbours": {"Ge1": "6 O (2 at 1.91 and 4 at 1.92 Å) [GeO₆ octahedron, angles 82 to 98°]", "Ge2": "3 O (2 at 1.96 and 1 at 2.01 Å) [GeO₃ trigonal pyramid]", "O1": "3 Ge (1 at 1.91 and 2 at 1.96 Å)", "O2": "3 Ge (2 at 1.92 and 1 at 2.01 Å)"}, "shortest_distances_of_other_pairs_Å": {"Ge–Ge": 2.9}, "lowest_mixture_of_other_formulas": [{"formula": "GeO2", "space_group": "P4_2/mnm", "share_of_atoms": 0.857, "formation_energy_eV_per_atom": -1.818, "structure_is_from": "the Materials Project"}, {"formula": "Ge", "share_of_atoms": 0.143}], "energy_above_that_mixture_meV_per_atom": 173}, "structure": {"cell": {"a": 8.448, "b": 7.383, "c": 2.903}, "sites": [["Ge", "2a", 0, 0, 0], ["Ge", "4h", 0.1616, 0.3553, 0.5], ["O", "4g", 0.1638, 0.1777, 0], ["O", "4h", 0.1014, 0.8758, 0.5]], "relaxed_in": "r²SCAN", "before_relaxation": {"source": "a guess, made by putting other elements into another crystal's structure, and relaxing or resizing it with learned potentials", "space_group": "Pbam", "cell": {"a": 7.408, "b": 8.443, "c": 2.915}, "sites": [["Ge", "2a", 0, 0, 0], ["Ge", "4h", 0.1169, 0.3247, 0.5], ["O", "4g", 0.1657, 0.1752, 0], ["O", "4h", 0.1246, 0.9018, 0.5]]}}, "notes_on_the_results": {"notes": ["DFT reaches this structure both by itself and after a learned potential has taken the relaxation's first steps. No distortion of lower symmetry was looked for, except any that an order of spins or orbitals brings, so the crystal may be unstable against one.", "The crystal's relaxation moved far from the starting structure.", "Through its 6 O, Ge1 shares edges with 2 Ge, and corners with 8 Ge (Ge–O–Ge 117 to 119°). Through its 3 O, Ge2 shares corners with 6 Ge (Ge–O–Ge 96 to 119°).", "Another structure of this formula, one built by analogy with a form of Pb₃O₄, in space group P4_2/mbc, lies 73 meV per atom below the crystal. That structure has a formation energy of −1.458 eV per atom and 13.0 Å³ per atom, and is listed with 28 atoms in its primitive cell. On its own mesh of k-points, that structure's gap is 2.5 eV in r²SCAN.", "No moments survive from a start with parallel spins.", "The band gap is indirect, from the zone-boundary point k = (0, 0, 0.5) to a point near k = (0, 0.28, 0.5). At their nearest, the two edges' k-points lie 0.24 Å⁻¹ apart. The least direct gap lies at a point near k = (0, 0.2, 0.5). Here k is in the reciprocal axes of the conventional cell."]}, "run_times": {"relaxation_and_ground_state": ["The learned potential PET-MAD, first guess at the structure, which DFT may not use (14 atoms): 12 s on 4 vCPUs (Intel Xeon).", "r²SCAN single point, 3 runs (14 atoms): from 12 s (216 k-points) to 15 s (48 k-points, spin-polarised) on 4 vCPUs (AMD EPYC), summing to 40 s.", "r²SCAN relaxation, 3 runs (14 atoms): from 8 s (40 k-points, 2 steps) to 18 s (48 k-points, 8 steps) on 4 vCPUs (AMD EPYC), summing to 42 s.", "r²SCAN single point with band energies (14 atoms, 60 k-points, bands at 83 k-points): 6 s on 16 vCPUs (AMD EPYC).", "r²SCAN single point with band energies, 2 runs (14 atoms, 60 k-points): 10 s (bands at 22 k-points) and 15 s (bands at 18 k-points) on 4 vCPUs (AMD EPYC).", "Together these used 9.5 vCPU-minutes."]}}